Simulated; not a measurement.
{"formula": "LaYO3", "space_group": "Pnma", "property": "point defect", "of": {"defect": "F on O's site", "site": ["O", "8d", 0.1937, 0.569, 0.692]}, "method": {"name": "HSE06 supercell at one k-point, with the atoms relaxed from where r²SCAN left them after a search in PBEsol, and corrected for its size, with r²SCAN's changes of energy in a larger supercell of 200 atoms", "program": "VASP 6.6.1, with our DFT code for the band gap and the permittivities, and pydefect 0.10.1 for the correction", "known_error": "Twenty donors' levels were 0.13 eV from measured ones on average, but the eight deeper than 0.1 eV were 0.3 off and the worst 1.2; those tests had no larger supercell and no relaxation in the hybrid."}, "notes": ["The study in r²SCAN has these doubts. A charge more negative than −1 would be unusual for this defect, and isn't counted. Its last electrons may be trapped on the host's atoms beside it. Whether a charge more negative than −1 is stable isn't known, since that turns on an energy that this method can't give. The hybrid started only from its structures, so a level beside a charge of −2 isn't settled here either.", "Each charge's spin was chosen at a k-point that splits degenerate levels, and in PBEsol unless another came close there, so a higher one may be the true one. Only the nearest neighbours are listed, so longer bonds may be left out. An element's sites are numbered in the order in which the structure lists them.", "The remaining notes are on the crystal's structure and ground state.", "The gap in r²SCAN is typically 20 to 30% too narrow, by our tests."], "caution": "Some of these results are doubtful; see the notes after them.", "structure": {"cell": {"a": 6.089, "b": 8.526, "c": 5.884}, "sites": [["La", "4c", 0.049, 0.25, 0.4843], ["Y", "4a", 0, 0, 0], ["O", "4c", 0.4405, 0.25, 0.6296], ["O", "8d", 0.1937, 0.569, 0.692]], "relaxed_in": "r²SCAN", "starting_structure": "a calculated one from the Materials Project"}, "values": {"host_band_gap_eV": 6.33, "stable_charges": [1, -1], "further_charges_may_be_stable": true, "transition_levels": [{"charges": "+1/-1", "above_valence_band_eV": 5.37, "below_conduction_band_eV": 0.96}]}, "ground_state": {"method": "r²SCAN", "program": "our DFT code", "energy_above_hull_meV_per_atom": 16, "magnetic_order": "none"}, "notes_on_the_results": {"notes": ["Charges from +1 to −3 were calculated, in a supercell of 80 atoms whose images lie 11.8 Å apart. There, at one mean-value k-point, away from Γ, VASP relaxed 55 defect structures with PBEsol, and then, with r²SCAN, the best at each charge that the defect held. A relaxation stops, often at its first step in the second functional, once it is predicted to gain under 4 meV more in the first or 8 meV in the second, and that gain is counted. One that runs out of steps may have up to 50 meV left. The size correction (after Kumagai and Oba) uses a static permittivity of 29 to 58 by axis. Each of two sites of O had its own search through the charges. The numbers here are for the site O2, on which the defect costs least in r²SCAN, to within 0.05 eV, at a charge of 0.", "VASP then relaxed the perfect cell and five of the defect's structures in HSE06, on the same lattice. The perfect cell's atoms moved by up to 0.02 Å, which gained 0.00 eV, and the defect's structures were given the same moves beforehand. The valence-band top is the perfect cell's highest level, moved by r²SCAN's step from its k-point to the true top. The gap of 6.33 eV is HSE06's by our DFT code on r²SCAN's structure, plus the 0.02 eV by which relaxing widened it at the cell's k-point.", "With r²SCAN, VASP also relaxed the states that are stable or nearly so in a larger supercell, of 200 atoms whose images lie 15.8 Å apart, and corrected them likewise. That changed their energies by −0.02 eV at +1, +0.10 eV at 0, +0.17 eV at −1, +0.07 eV at −2 and +0.05 eV at −3. HSE06 wasn't run in that cell, and its energies at those charges are given the same changes. A still larger cell might move a level by up to as much again, either way.", "As the Fermi level rises through the gap, the defect's charge seems to go from +1 to −1, then −2, then −3. (+1/−1) lies 5.37 eV above the valence-band top and 0.96 eV below the conduction-band bottom. It takes more than one electron at once, but there the charge 0 lies 0.01 eV higher, so near that a negative U isn't shown. (−1/−2) isn't settled, and came out 5.48 eV above the valence-band top and 0.85 eV below the conduction-band bottom. (−2/−3) isn't settled, and came out 5.61 eV above the valence-band top and 0.72 eV below the conduction-band bottom.", "Counting from the valence-band top, the study from r²SCAN's energies, in HSE06's gap of 6.31 eV on r²SCAN's structure, has (+1/0) at 5.33 eV; (0/−1) at 5.33 eV; (−1/−2) at 5.41 eV; (−2/−3) at 5.49 eV. Not all of that study's levels are settled.", "At a charge of +1, it has 2 Y at 2.36 Å and 2 La at 2.59 to 2.87 Å, where O had 2 Y at 2.25 Å and 2 La at 2.37 to 2.79 Å. At a charge of −1, it has 2 La at 2.41 to 2.53 Å, 2 Y at 2.45 Å and 4 O at 2.71 to 2.93 Å, where O had 2 Y at 2.25 Å and 2 La at 2.37 to 2.79 Å (of which 1 La is now 4.22 Å away), and lies 1.2 Å off the site. At a charge of −2, with one unpaired electron and 78% of the atoms' spin on two Y and two La, it has 2 La at 2.42 to 2.53 Å, 2 Y at 2.42 to 2.48 Å and 4 O at 2.68 to 2.95 Å, where O had 2 Y at 2.25 Å and 2 La at 2.37 to 2.79 Å (of which 1 La is now 4.26 Å away), and lies 1.2 Å off the site. At a charge of −3, with two unpaired electrons and 47% of the atoms' spin on two La and one Y, it has 2 Y at 2.33 to 2.36 Å, 2 La at 2.44 to 2.48 Å and 2 O at 2.46 to 2.55 Å, where O had 2 Y at 2.25 Å and 2 La at 2.37 to 2.79 Å (of which 1 Y is now 3.56 Å away), and lies 1.7 Å off the site, and one O atom has moved 0.9 Å away from the defect's site.", "The defect's own relaxation in HSE06 gained 0.02 eV at +1, 0.02 eV at 0, 0.02 eV at −1, 0.03 eV at −2 and 0.05 eV at −3.", "The following capture's numbers are only for information, and aren't settled, since one of its two states isn't counted as stable. At a charge of −1 the defect can capture a hole from the valence-band top, which frees 5.35 eV. The atoms then move, by 2.6 amu^½ Å in mass-weighted distance, and give 0.87 eV to phonons, so the emission peaks at 4.49 eV. Of that relaxation, 0.38 eV is the correction for the cell's size, mostly for the ions' polarisation beyond it. The motion and its forces are only those within the cell. By the forces that set off that motion, the phonons' mean energy is 50 meV, and so the Huang–Rhys factor is 17. That makes the band 0.49 eV wide at half its height in the cold, and 0.57 eV at 300 K. The two states' parabolas cross 5.8 eV up, which is the classical barrier to capture without light. Any error in HSE06's gap passes into these energies. This capture is at the level (0/−1), 5.35 eV above the valence-band top and 0.98 eV below the conduction-band bottom. That isn't among the levels above, since the state at a charge of 0 misses being stable by 0.01 eV where it comes nearest. In that state, with one unpaired electron and 78% of the atoms' spin on one La and two Y, it has 2 Y at 2.41 Å, 2 La at 2.53 Å and 3 O at 2.85 to 2.90 Å, where O had 2 Y at 2.25 Å and 2 La at 2.37 to 2.79 Å (of which 1 La is now 3.99 Å away), and lies 0.9 Å off the site.", "Much of the conduction-band bottom lies on La, whose 4f levels r²SCAN misplaces, so the defect's levels are less sure than usual.", "The levels on the other site are only for information, and are from r²SCAN's energies in the first supercell, counted from HSE06's valence-band top. On O1 it costs as much in mid-gap, and has (+1/−1) at 5.33 eV; (−1/−3) at 5.55 eV.", "In r²SCAN another spin lay about as low at a charge of −3. The hybrid wasn't run with that spin, so such a charge may be more stable than it seems here.", "HSE06 often makes so wide a gap too narrow, by a few tenths of an eV or, in the widest, by over 2 eV, so levels may lie further from one edge or both than is given, and one just inside the true gap may be missed."]}, "run_times": {"this_property": ["Our DFT code, r²SCAN single point (20 atoms, 36 k-points): 6 s on 4 vCPUs (AMD EPYC 9R45).", "Our DFT code, HSE06 single point with band energies (20 atoms, 24 k-points, bands at 8 k-points): 1.9 min on 16 vCPUs (AMD EPYC).", "Our DFT code, r²SCAN single point with band energies (20 atoms, 64 k-points, bands at 4 k-points): 11 s on 4 vCPUs (AMD EPYC).", "Our DFT code, r²SCAN DFPT Γ-point phonons, permittivity and Born charges with their ground state (20 atoms, 36 k-points, further k-points of its own for the field's response): 5 s on one H100 GPU.", "pydefect, finite-size charge corrections, 75 runs: 2 to 4 s each on 4 vCPUs, summing to 3.0 min.", "Its runs, timed or not, include those on the perfect crystal, and the semilocal search for the defect's structures."]}}